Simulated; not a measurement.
{"formula": "PdAgSb4", "space_group": "P2_1/c", "property": "Mössbauer parameters", "of": {"nucleus": "121Sb"}, "method": {"name": "r²SCAN", "program": "dft", "known_error": "In our tests its isomer shifts missed 16 measured ones by 0.5 mm/s on average, and its quadrupole couplings missed 83 measured ones of various elements, three of them Sb's, by 10% in the median."}, "notes": ["The parameters are for atoms at rest. Velocities are for the γ ray of 37.13 keV. The coupling is eQVzz, for the ground level's tabulated quadrupole moment Q of −543 mb (Stone, IAEA, INDC(NDS)-0833, 2021). A site's number counts its element's sites in the structure's order.", "The isomer shift is against InSb, from the density at the nucleus by a straight line that is fitted to the measured shifts of 16 sites. In our tests that line put InSb itself at +0.47 mm/s, and not at zero. How well it ranks similar crystals hasn't been tested.", "Spin–orbit coupling is left out, which can move the gradients at and beside Sb. In our tests it moved some heavy elements' by next to nothing, and Bi's in Bi₂Se₃ by over half."], "caution": "Some of these results are doubtful; see the notes after them.", "structure": {"cell": {"a": 6.652, "b": 6.645, "c": 6.642, "beta": 90.15}, "sites": [["Pd", "2a", 0, 0, 0], ["Ag", "2d", 0.5, 0, 0.5], ["Sb", "4e", 0.1147, 0.1294, 0.3704], ["Sb", "4e", 0.3663, 0.6199, 0.3814]], "relaxed_in": "r²SCAN", "starting_structure": "a calculated one from the Alexandria database"}, "values": {"sites": {"Sb1": {"isomer_shift_mm_per_s": -1.63, "quadrupole_coupling_mm_per_s": 2.04, "Vzz_1e21_V_per_m2": -4.65, "asymmetry": 0.24, "Vzz_axis": "at 30° to its shortest bond (to Pd)"}, "Sb2": {"isomer_shift_mm_per_s": -1.83, "quadrupole_coupling_mm_per_s": 2.24, "Vzz_1e21_V_per_m2": -5.12, "asymmetry": 0.39, "Vzz_axis": "towards a neighbouring Pd"}}, "mean_isomer_shift_mm_per_s": -1.73}, "ground_state": {"method": "r²SCAN", "program": "dft", "energy_above_hull_meV_per_atom": 84, "magnetic_order": "none"}, "notes_on_the_results": {"notes": ["At Sb1, a coarser mesh of k-points changes the quadrupole coupling by 0.12 mm/s.", "By Löwdin's projections, Sb1's valence shell holds 1.77 s and 3.29 p electrons, of which the p orbital along the axis of Vzz holds 1.13 electrons, and the two across it 1.08 each on average; Sb2's valence shell holds 1.79 s and 3.34 p electrons, of which the p orbital along the axis of Vzz holds 1.16 electrons, and the two across it 1.09 each on average. These counts move charge from anions to cations, so they compare only between sites with like neighbours, and to about 0.03 electron. In our tests an imbalance of under 0.2 electron followed the gradient poorly. In a few test crystals an s electron was worth about −19 mm/s of shift, and a p electron +1."]}, "run_times": {"this_property": ["r²SCAN single point with electric field gradients, 2 runs (12 atoms): 16 s (640 k-points) and 31 s (320 k-points) on 16 vCPUs.", "r²SCAN single point (12 atoms, 320 k-points): 16 s on 16 vCPUs (AMD EPYC).", "Together these used 17 vCPU-minutes."]}}